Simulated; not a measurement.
{"formula": "SrMgZn2Ga2", "space_group": "P-3m1", "property": "relaxed structure and formation energy", "method": {"name": "r²SCAN", "program": "dft", "known_error": "On alloys and other crystals with few anions or none in our tests, it missed measured formation enthalpies by 0.05 eV per atom and volumes by 1.5% on average. Its competing phases and elements may have used any of our builds. Put on one zero, their energies agreed within 0.13 meV per atom in nine of ten, but about one magnetic run in fifty ended in another state."}, "notes": ["A learned potential took the relaxation's first steps, and DFT finished it. No distortion of lower symmetry was looked for, except any that an order of spins or orbitals brings, so the crystal may be unstable against one.", "The hull is built from a list of measured and predicted phases of these elements, in the same method. Most of those were relaxed by a learned potential and then loosely by DFT, which in a few left the potential's cell as it was.", "The states at the Fermi level are averaged over about 0.1 eV.", "Our list of phases has no other structure of this formula, so none was compared."], "structure": {"cell": {"a": 4.373, "c": 7.471}, "sites": [["Sr", "1a", 0, 0, 0], ["Mg", "1b", 0, 0, 0.5], ["Zn", "2d", "1/3", "2/3", 0.3078], ["Ga", "2d", "1/3", "2/3", 0.7092]], "relaxed_in": "r²SCAN", "before_relaxation": {"source": "a calculated one from the Alexandria database", "space_group": "P-3m1", "cell": {"a": 4.43, "c": 7.499}, "sites": [["Sr", "1a", 0, 0, 0], ["Mg", "1b", 0, 0, 0.5], ["Zn", "2d", "1/3", "2/3", 0.3039], ["Ga", "2d", "1/3", "2/3", 0.7129]]}}, "values": {"formation_energy_eV_per_atom": -0.343, "energy_above_hull_meV_per_atom": 41, "cohesive_energy_eV_per_atom": 2.36, "band_gap_eV": 0.0, "states_at_fermi_level_per_eV_per_atom": 0.31, "unenhanced_sommerfeld_coefficient_mJ_per_K2_per_mol_of_atoms": 0.74, "density_g_per_cm3": 5.13, "volume_Å3_per_atom": 20.62, "magnetic_order": "none", "dimensions_of_bonding": 3, "is_polar": false, "nearest_neighbours_Å": {"Zn–Ga": 2.53, "Mg–Zn": 2.9, "Sr–Ga": 3.33}, "neighbours": {"Sr": "6 Ga at 3.33 Å, 6 Zn at 3.41 Å and 2 Mg at 3.74 Å", "Mg": "6 Zn at 2.90 Å, 6 Ga at 2.97 Å and 2 Sr at 3.74 Å", "Zn": "4 Ga (3 at 2.53 and 1 at 3.00 Å), 3 Mg at 2.90 Å and 3 Sr at 3.41 Å", "Ga": "4 Zn (3 at 2.53 and 1 at 3.00 Å), 3 Mg at 2.97 Å and 3 Sr at 3.33 Å"}, "shortest_distances_of_other_pairs_Å": {"Zn–Zn": 3.82}, "lowest_mixture_of_other_formulas": [{"formula": "SrGa2", "space_group": "P6/mmm", "share_of_atoms": 0.5, "formation_energy_eV_per_atom": -0.602, "structure_is_from": "the Materials Project"}, {"formula": "MgZn2", "space_group": "P6_3/mmc", "share_of_atoms": 0.5, "formation_energy_eV_per_atom": -0.165, "structure_is_from": "the Materials Project"}], "energy_above_that_mixture_meV_per_atom": 41}, "notes_on_the_results": {"notes": ["The formation energy is relative to fcc Sr (ferromagnetic in r²SCAN, unlike the real metal; the moments lower that metal by about 8 meV per Sr atom), hcp Mg, hcp Zn and α-Ga.", "No lower state came from starting with parallel spins. The first, coarse run had moments, which died in the relaxation."]}, "run_times": {"relaxation_and_ground_state": ["The learned potential PET-MAD, first guess at the structure, which DFT may not use (6 atoms): 12 s on 4 vCPUs (Intel Xeon).", "r²SCAN single point, 5 runs (6 atoms): from 6 s (320 k-points, light settings) to 13 s (847 k-points) on 4 vCPUs (AMD EPYC), summing to 46 s.", "r²SCAN relaxation, 3 runs (6 atoms): from 9 s (847 k-points, 4 steps) to 11 s (375 k-points, spin-polarised, 5 steps) on 16 vCPUs (AMD EPYC), summing to 31 s.", "r²SCAN single point with band energies (6 atoms, 450 k-points, bands at 237 k-points): 19 s on 4 vCPUs (AMD EPYC).", "Together these used 13 vCPU-minutes."]}}